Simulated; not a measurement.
{"formula": "BaS3", "space_group": "P-42_1m", "property": "surface energy and band edges", "of": {"face": "(1 0 1)", "termination": "S, with Ba at 0.56 Å beneath it as cut"}, "method": {"name": "r²SCAN+rVV10 on a slab, with HSE06 for the band edges that are marked so", "program": "dft", "known_error": "In our tests on ten faces, ionisation energies were on average 0.4 eV off in HSE06 and 0.8 in r²SCAN, and up to 1.1 and 1.7 too low (MgO), and seven faces' affinities 0.3 and 0.4 eV off on average, and up to 0.9 and 1.2; the surface energy is untested."}, "notes": ["The cut breaks 18.1 Ba–S (3.21 to 3.54 Å) bonds per nm², for the two new faces together.", "The slab is bare and stoichiometric. A learned potential (PET-OMat) chose its cut and starting positions, from which r²SCAN+rVV10 relaxed it, with its middle held. A reconstruction may have been missed.", "The remaining notes are on the crystal's structure and ground state.", "The gap in r²SCAN+rVV10 is typically 20 to 30% too narrow, by our tests."], "caution": "The crystal's structure or ground state is in some doubt; see the notes after the results.", "structure": {"cell": {"a": 6.874, "c": 4.16}, "sites": [["Ba", "2a", 0, 0, 0], ["S", "2c", 0, 0.5, 0.2069], ["S", "4e", 0.1797, 0.6797, 0.4775]], "relaxed_in": "r²SCAN+rVV10", "starting_structure": "a calculated one from the Materials Project", "slab": {"atoms": 40, "thickness_A": 17.8, "surface_cell": {"a": 6.87, "b": 8.03, "gamma": 90.0}}}, "values": {"surface_energy_J_per_m2": 0.51, "ionisation_energy_eV": 4.68, "electron_affinity_eV": 2.92, "ionisation_energy_hse06_eV": 5.08, "electron_affinity_hse06_eV": 2.61, "gap_at_face_eV": 1.76, "tensile_surface_stress_averaged_over_directions_N_per_m": 0.5, "outer_atoms_move_out_from_slab_middle_A": {"S": 0.02}}, "ground_state": {"method": "r²SCAN+rVV10", "program": "dft", "energy_above_hull_meV_per_atom": 0, "magnetic_order": "none"}, "notes_on_the_results": {"notes": ["The remaining notes are on the crystal's structure and ground state.", "Learned potentials relaxed some other structures of this formula and put them higher, and DFT didn't calculate them, so one may still be lower."]}, "run_times": {"this_property": ["The learned potential PET-OMat, first guess at the structure, which DFT may not use (8 atoms): 9 s on 4 vCPUs (AMD EPYC).", "The learned potential PET-OMat, screening and relaxations of candidate slabs, 3 runs (at most 128 atoms): from 44 s (1 face) to 4.3 min (12 faces) on 16 vCPUs (AMD EPYC), summing to 5.9 min.", "r²SCAN+rVV10 relaxation in a fixed cell, 6 runs (cell with vacuum): from 11 s (24 atoms, 9 k-points, 5 steps) to 26 s (40 atoms, 6 k-points, 6 steps) on 16 vCPUs, summing to 1.7 min.", "r²SCAN+rVV10 single point, 8 runs: from 8 s (8 atoms, 54 k-points) to 30 s (24 atoms, 4 k-points, cell with vacuum) on 4 vCPUs, summing to 2.5 min.", "r²SCAN+rVV10 single point, 4 runs (cell with vacuum): from 13 s (40 atoms, 9 k-points) to 27 s (24 atoms, 9 k-points) on 16 vCPUs, summing to 70 s.", "r²SCAN+rVV10 single point with band energies, 3 runs (cell with vacuum): from 26 s (40 atoms, 9 k-points, bands at 10 k-points) to 40 s (40 atoms, 9 k-points, bands at 16 k-points) on 16 vCPUs (AMD EPYC), summing to 97 s.", "r²SCAN+rVV10 single point with band energies, 2 runs (8 atoms, bands at 1 k-point): 6 s (45 k-points) and 7 s (54 k-points) on 4 vCPUs (AMD EPYC).", "HSE06 single point with band energies (8 atoms, 54 k-points, bands at 1 k-point): 12 s on 16 vCPUs (AMD EPYC).", "HSE06 single point, 3 runs (cell with vacuum): from 46 s (16 atoms, 6 k-points) to 6.1 min (24 atoms, 4 k-points) on 16 vCPUs (AMD EPYC), summing to 8.9 min.", "Together these used 5.4 vCPU-hours.", "These runs were for 3 cuts of its faces together."]}}